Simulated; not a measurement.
{"formula": "Sc3Cu2Zn", "space_group": "P-3m1", "property": "plasma frequency and Fermi velocity", "method": {"name": "r²SCAN", "program": "The DFT code and BoltzTraP2 26.3.1", "known_error": "In our tests on 28 metals, its plasma frequencies missed the measured ones by 13% in the median and were mostly too high, most of all in the magnets Fe and FeSn, at 1.7 and 2.6 times the measured."}, "notes": ["BoltzTraP2 interpolated the bands from 1791 irreducible k-points. The sums over the Fermi surface are at 300 K, without spin–orbit coupling. The plasma frequency is Drude's, unscreened. All electrons are taken to have one mean free path λ, which isn't calculated. Correlations that make electrons heavier are left out."], "values": {"plasma_frequency_eV": 4.34, "rms_fermi_velocity_1e5_m_per_s": 4.41, "resistivity_times_mean_free_path_1e-16_ohm_m2": 12.2, "lowest_plasma_frequency_eV": 4.13, "highest_plasma_frequency_eV": 4.43, "resistivity_times_mean_free_path_along_best_axis_1e-16_ohm_m2": 11.7, "resistivity_times_mean_free_path_along_worst_axis_1e-16_ohm_m2": 13.1}, "structure": {"cell": {"a": 4.62, "c": 11.337}, "sites": [["Sc", "2c", 0, 0, 0.245], ["Sc", "2d", "1/3", "2/3", 0.0788], ["Sc", "2d", "1/3", "2/3", 0.5828], ["Cu", "1a", 0, 0, 0], ["Cu", "1b", 0, 0, 0.5], ["Cu", "2d", "1/3", "2/3", 0.8284], ["Zn", "2d", "1/3", "2/3", 0.3295]], "relaxed_in": "r²SCAN", "starting_structure": "a calculated one from the Alexandria database"}, "ground_state": {"method": "r²SCAN", "program": "dft", "energy_above_hull_meV_per_atom": 7, "magnetic_order": "none"}, "notes_on_the_results": {"notes": ["The plasma frequency is 4.43 eV in the ab plane and 4.13 along c, with a root mean square of 4.34. On their own k-mesh, these sums have 0.65 states per eV and atom at the Fermi level.", "The resistivity times λ is 11.7 × 10⁻¹⁶ Ω m² in the ab plane and 13.1 along c, with a harmonic mean of 12.2."]}, "run_times": {"this_property": ["r²SCAN single point with band energies (12 atoms, 243 k-points, bands at 50 k-points): 22 s on 4 vCPUs (Intel Xeon).", "r²SCAN single point with band energies, 9 runs (12 atoms, 243 k-points): from 10 s (bands at 119 k-points) to 48 s (bands at 320 k-points) on 16 vCPUs, summing to 4.7 min.", "BoltzTraP2, band interpolation and Boltzmann transport, 5 runs (12 atoms, 8 bands): from 6 s (50 irreducible k-points) to 28 s (1,791 irreducible k-points) on 4 vCPUs (AMD EPYC), summing to 59 s.", "Together these used 81 vCPU-minutes."]}}